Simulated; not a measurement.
{"title": "F₂ breaking the C–Si back bond of (*Si)₂(*SiF)CF, on Si(100)-(2×1), with one F on each dimer atom", "sort": "cleavage of a back bond", "process": "chemical etching, by neutral molecules or atoms in a vacuum, with no ions, light or solvent", "equation": "(*Si)₂(*SiF)CF + F₂(g) → (*Si)(*SiF)CF₂ + *SiF", "notation": "A star marks an atom that is bound to the rest of the solid, a dot a dangling bond, and (g) one molecule or atom in the gas.", "surface": "Si(100)-(2×1), with one F on each dimer atom. C took the place of the reacting Si atom.", "molecules": ["F₂, fluorine"], "series": [{"series": "A molecule breaks one of a surface atom's bonds (the etchant: F₂; the proton's relay: none; the surface: Si(100)-(2×1), with one F on each dimer atom; the site: 1; the atom's end groups: F; the atom's bonds to the solid: 3; the reacting element: C; the kind of bond: one to the solid)", "what_changes": "the bond", "here": "to *Si (a back bond)"}, {"series": "A molecule breaks one of a surface atom's bonds (the etchant: F₂; the proton's relay: none; the surface: Si(100)-(2×1), with one F on each dimer atom; the site: 1; the bond: to *Si (a back bond); the atom's end groups: F; the atom's bonds to the solid: 3)", "what_changes": "the reacting element", "here": "C"}, {"series": "A molecule breaks one of a surface atom's bonds (the etchant: F₂; the proton's relay: none; the surface: Si(100)-(2×1), with one F on each dimer atom; the site: 1; the atom's end groups at first: F; the reacting element: C; the kind of bond: one to the solid; the earlier steps' gas: F₂)", "what_changes": "the number of earlier steps on that atom, and where an atom has unlike bonds the one that breaks", "here": "0, (*Si)₂(*SiF)CF, bond to *Si (a back bond)"}, {"series": "A molecule breaks one of a surface atom's bonds (the etchant: X₂; the proton's relay: none; the surface: Si(100)-(2×1), with one X on each dimer atom; the site: 1; the bond: to *Si (a back bond); the atom's end groups: X; the atom's bonds to the solid: 3; the reacting element: C)", "what_changes": "the halogen X", "here": "F"}], "method": {"slab": "The slab was cut from the bulk crystal, with 7 atomic layers and an H-capped back. The lowest 2 layers and their H are held. For this record DFT relaxed all but the 32 held atoms of the slab's 80 (Si₅₅CH₁₆F₈), in a periodic cell of 10.87 by 10.87 Å at 90° (1.18 nm²) that is 22.5 Å high. The cell's sides and the held atoms' places were set beforehand, with our DFT code, another plane-wave PAW code.", "dft": "Plane-wave PAW DFT in VASP 6.6.1, with a cutoff of 500 eV, a 2×2 mesh of k-points shifted from Γ by 0.5 and 0.5 of a step, Gaussian smearing of 0.01 eV and a dipole correction. Each gas is one molecule in a box, at the same cutoff. The PAW datasets are VASP's C_GW_new, F_GW_new, H_GW and Si, whose projectors are applied in real space on slabs. Structures were converged on r²SCAN+rVV10's own forces, to 0.03 eV/Å unless a doubt says otherwise, by our optimiser, in which a learned potential only chooses the next point. Each energy is then a single point from a fresh start, with its total moment held at a whole number. Where a closed shell on a slab had orbitals that polarise easily, or a narrow gap, a start with opposed moments was tried too, and a triplet if that won, if the gap was narrow or, in r²SCAN+rVV10, if one atom had filled and empty levels close together. A molecule with a small gap was tried at other total moments. Other methods began from r²SCAN+rVV10's moments, and on a slab kept an open shell's total. The lowest state is given, and that search can miss a lower one. The values in HSE06-D3(BJ), rev-vdW-DF2 and RPBE are such single points on r²SCAN+rVV10's structures, and not those methods' own minima or saddles. RPBE has no dispersion term, so can put a state that dispersion binds, as it does a large adsorbed molecule, far too high. Short launches in RPBE start each run, seed its spins, and print the charges of r²SCAN+rVV10's orbitals, which they then hold still. Their energies and forces, of which VASP can warn, aren't used. HSE06's exact exchange is on VASP's coarser grid (PRECFOCK = Fast), which by an estimate puts about 1% of such cases off by 0.02 to 0.05 eV, or over 10% of a small value.", "search": "Paths were searched with the potential PET-MAD (PET-MAD-S 1.6, learned from r²SCAN without spin), with D3(BJ) added. From 2 choices of reacting atoms it relaxed 80 poses with the bonds half made, tried to climb from 16 of them to saddles, and drove the bonds from 26 other starts, and found 0 paths. A path, or another reaction altogether, may exist. Beside those counts, a second search from 40 new starts, with another learned potential, offered DFT no further path. Paths that begin after some other reaction were refused. That was so for 22 of the first search's tries, so another reaction may come first. Products with no other broken bond were also sought from every side of the bond. A further try sought open lines along which to lead the etchant to the bond, but none looked promising in PET-MAD, so DFT followed none.", "zero_point_terms": "They are harmonic, from the vibrations of 10 atoms at and around the reacting bonds, with all the others held. DFT's are from central differences of 0.03 Å, which soften the turning of an X–H, so that a free H₂'s or HF's reads up to about 200i cm⁻¹. "}, "known_errors": ["Where 17 saddles from the same search were set against experiments, mostly for small molecules on silicon and metals, r²SCAN+rVV10's energy from the gas was off by 0.38 eV on average (70% of their mean size), and too low in 16. Against seven measured activation energies of eliminations from silanes, halodisilanes and germanes in the gas, r²SCAN+rVV10 with zero-point terms was off by 0.18 eV on average (8%), and missed our mark on the changes between like reactions (0.28 eV off, or about 100% of their mean size). On those molecules ωB97M-V (7%) and CCSD(T) (5%) met our marks. The highest step of one atom's removal didn't predict the measured activation energies of eight whole etches of Si and SiO₂, and missed our mark. Three of those, all by halogens or their atoms, had a stage for which no path to a stable product was found, and the other five were off by 0.8 eV on average (about 80%). These checks, and any counts of repeated searches, are from calculations in our DFT code, another code. The quickest 26 of 28 steps that were searched afresh in both codes had the same sort of outcome, though in one a search found only a part of the path. Their r²SCAN+rVV10 barriers and other energies differed by a mean 0.018 eV (under 2%), and by at most 0.05 eV but for two reaction energies (0.13 and 0.28 eV), whose searches probably found different products. The other 2 weren't compared.", "In a random 44 steps with a whole barrier, a harder search from another seed moved that by a mean 0.04 eV (3%), and lowered no highest saddle by over 0.05 eV, but in two it found only a barrier 0.3 or 0.5 eV (5 or 48%) higher. Of eight with a partial or stray path, it lowered one by 1.05 eV (75% of those barriers' mean). Of 11 with no barrier, it gave a saddle in one. ", "Energies are electronic ones, extrapolated to no smearing, with no zero-point, thermal or entropy terms and no spin–orbit coupling. They hold for this slab and coverage, and the slab's size wasn't varied for this case."], "doubts": ["In this step both of the molecule's halves form new bonds. A step in which one atom is taken and the rest escapes as a radical wasn't searched, and may be easier."], "reacting_bonds": {"mechanism_searched": "The reacting C atom gains F, and the Si atom from which it parts gains F.", "where_the_product's_search_began": "directly", "bonds_to_form": ["C49–F81", "Si41–F82"], "bonds_to_break": ["F81–F82", "C49–Si41"]}, "outcome": "No path for this step was found, so the barrier is unknown. The search ended thus: “The search with the potential found no path.” The product is the lowest that a separate search with the potential found, relaxed by DFT.", "values": [{"quantity": "barrier", "definition": "No path was found.", "eV": null}, {"quantity": "reaction energy", "definition": "The energy of the surface after the step less that of the reactants apart. It's negative where the step releases energy.", "eV": {"r²SCAN+rVV10": -5.57, "HSE06-D3(BJ)": -5.33, "rev-vdW-DF2": -5.2, "RPBE": -4.51}, "agreement": "The slab's 3 methods with dispersion agree on the sign, and span 0.37 eV, or 7% of r²SCAN+rVV10's value. RPBE, without dispersion, has the same sign as r²SCAN+rVV10.", "zero_point_term_to_add_eV": {"r²SCAN+rVV10": 0.1}}], "states": {"about": "All of these are r²SCAN+rVV10's, unless a key names another method. An atom's number is its place in the cell, and a bonded neighbour is any atom within about 1.3 times the sum of the covalent radii, which at a saddle can be a mere contact. Energies count from the surface before the step, with any arriving gas far away. A slab's gap and edges are those of the whole thin slab at its k-points, surface states and underside included, so they aren't the material's own. Those points omit Γ, so they can overstate even the slab's gap, and serve only to compare states. Where a molecule has no bound empty level, its LUMO is a state of its box. The dipole is the whole cell's, and is positive where its positive end is on top. Bader's charges are left out where their basins were doubtful, and on a slab with covalent bonds between like atoms, where their signs can mislead. Hirshfeld's are on another scale, and are usually several times smaller. ", "in_order": [{"state": "the surface before the step", "is": "a minimum", "lengths_Å": {"C49–Si41": 1.98}, "bonded_neighbours_Å": {"Si41": "C49 1.98, Si37 2.34, Si34 2.40, Si50 2.41", "C49": "F73 1.41, Si48 1.98, Si41 1.98, Si52 2.02"}, "hirshfeld_charges_e": {"Si41": 0.08, "C49": -0.11}, "gap_eV": {"r²SCAN+rVV10": 1.37, "HSE06-D3(BJ)": 1.84}, "band_edges_from_the_vacuum_eV": {"r²SCAN+rVV10": {"highest_filled": -6.77, "lowest_empty": -5.4}, "HSE06-D3(BJ)": {"highest_filled": -7.12, "lowest_empty": -5.28}}, "dipole_e_Å": -1.0}, {"state": "the arriving gas", "is": "a molecule of F₂", "lengths_Å": {"F81–F82": 1.4}, "bonded_neighbours_Å": {"F81": "F82 1.40", "F82": "F81 1.40"}, "hirshfeld_charges_e": {"F81": 0.0, "F82": 0.0}, "homo_lumo_gap_eV": {"r²SCAN+rVV10": 4.66, "HSE06-D3(BJ)": 7.13}}, {"state": "the surface after the step", "is": "a minimum", "energy_eV": -5.57, "lengths_Å": {"C49–F81": 1.35, "Si41–F82": 1.63, "F81–F82": 2.36, "C49–Si41": 3.75}, "bonded_neighbours_Å": {"Si41": "F82 1.63, Si34 2.31, Si37 2.36, Si50 2.36", "C49": "F81 1.35, F73 1.42, Si52 1.99, Si48 2.08", "F81": "C49 1.35", "F82": "Si41 1.63"}, "hirshfeld_charges_e": {"Si41": 0.16, "C49": 0.04, "F81": -0.08, "F82": -0.16}, "gap_eV": {"r²SCAN+rVV10": 1.58, "HSE06-D3(BJ)": 2.04}, "band_edges_from_the_vacuum_eV": {"r²SCAN+rVV10": {"highest_filled": -6.87, "lowest_empty": -5.29}, "HSE06-D3(BJ)": {"highest_filled": -7.25, "lowest_empty": -5.21}}, "dipole_e_Å": -1.05}]}, "structures": {"about": "Positions in Å of the reacting groups and the atoms that hold them, with the vacuum along +z. The minima and saddles are r²SCAN+rVV10's. The slab is periodic in its plane, so two bonded atoms may be printed a cell apart.", "the surface before the step": "Si34 2.71 8.10 12.50; Si37 5.45 5.44 12.17; Si41 4.04 6.51 13.70; Si48 1.64 4.11 13.70; C49 3.24 4.92 14.56; Si50 5.84 7.56 14.92; Si52 4.66 3.49 14.75; F73 2.88 5.27 15.88", "the surface after the step": "Si34 2.71 8.29 12.28; Si37 5.38 5.45 12.24; Si41 4.12 6.95 13.55; Si48 1.61 3.87 13.98; C49 3.12 3.86 15.41; Si50 5.90 7.67 14.93; Si52 4.86 3.02 14.93; F73 2.67 2.84 16.30; F81 3.28 4.92 16.24; F82 2.88 6.23 14.32"}, "run_times": ["r²SCAN+rVV10 relaxation in VASP, with the learned potential PET-MAD choosing the steps, 2 runs (80 atoms): 794 to 811 s each on 16 vCPUs (AMD EPYC).", "r²SCAN+rVV10 single point in VASP, after a rough start in RPBE, 12 runs (80 to 82 atoms): 222 to 531 s each on 32 vCPUs (AMD EPYC, Intel Xeon).", "search for the step's paths with the learned potential PET-MAD and D3(BJ), 2 runs (82 atoms): 1,047 to 3,832 s each on 16 vCPUs (AMD EPYC).", "starts for a second search with the learned potential PET-MAD and D3(BJ), 2 runs (82 atoms): 270 to 368 s each on 8 vCPUs (AMD EPYC).", "searches for saddles and their ends with a learned potential, and not DFT, 2 runs (82 atoms): 30 to 148 s each on one shared H100.", "search for the lowest product with the learned potential PET-MAD and D3(BJ) (82 atoms): 229 s on 16 vCPUs (AMD EPYC).", "r²SCAN+rVV10 relaxation of a molecule in VASP, with the learned potential PET-MAD choosing the steps (2 atoms): 123 s on 8 vCPUs (AMD EPYC).", "r²SCAN+rVV10 single point of a molecule in VASP, after a rough start in RPBE (2 atoms): 95 s on 8 vCPUs (AMD EPYC).", "r²SCAN+rVV10 relaxation in VASP, with the learned potential PET-MAD choosing the steps, 6 runs (80 to 82 atoms): 296 to 1,131 s each on 32 vCPUs (AMD EPYC, Intel Xeon).", "rev-vdW-DF2 single point of a molecule in VASP, after a rough start in RPBE (2 atoms): 82 s on 8 vCPUs (AMD EPYC).", "RPBE single point of a molecule in VASP, after a rough start in RPBE (2 atoms): 48 s on 8 vCPUs (AMD EPYC).", "HSE06-D3(BJ) single point of a molecule in VASP, after a rough start in RPBE (2 atoms): 30 s on 8 vCPUs (AMD EPYC).", "rev-vdW-DF2 single point in VASP, after a rough start in RPBE, 6 runs (80 to 82 atoms): 158 to 4,571 s each on 16 vCPUs (AMD EPYC, Intel Xeon).", "RPBE single point in VASP, after a rough start in RPBE, 6 runs (80 to 82 atoms): 134 to 1,093 s each on 16 vCPUs (AMD EPYC, Intel Xeon).", "HSE06-D3(BJ) single point in VASP, after a rough start in RPBE, 6 runs (80 to 82 atoms): 671 to 1,490 s each on 32 vCPUs (AMD EPYC, Intel Xeon).", "r²SCAN+rVV10 force constants by finite differences in VASP, 6 runs (80 to 82 atoms): 2,643 to 6,492 s each on 32 vCPUs (AMD EPYC, Intel Xeon).", "r²SCAN+rVV10 force constants by finite differences in VASP (2 atoms): 323 s on 8 vCPUs (AMD EPYC).", "r²SCAN+rVV10 search for saddles and their ends in VASP, with the learned potential PET-MAD choosing the steps (82 atoms): 17,830 s on 32 vCPUs (Intel Xeon).", "search for open lines to the bond with the learned potential PET-MAD and D3(BJ) (82 atoms): 556 s on 16 vCPUs (AMD EPYC).", "search for an intact product with the learned potential PET-MAD and D3(BJ) (82 atoms): 365 s on 16 vCPUs (Intel Xeon)."]}